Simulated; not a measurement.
{"formula": "BaIrTeO6", "space_group": "P312", "property": "magnetic ordering temperature, exchange couplings and magnons", "method": {"name": "r²SCAN linear response, with a classical Monte Carlo", "program": "The DFT code and UppASD 6.0.2", "known_error": "On insulators it came within a fifth of the measured ordering temperature for 10 of 16 in our first test, but within a quarter for only 3 of 11 in a second, where it gave 0.5 to 5 times the measured one."}, "notes": ["These values belong to the calculated collinear order, which may well not be the real one, and another order would have others.", "The spins are turned slightly, with all the electrons free to relax, and the energy is mapped on E = −Σ J e·e over pairs of unit vectors, so a positive J favours parallel spins.", "The response is on a k-mesh of 60 points, with 372 empty bands and a smearing of 0.05 eV.", "The model leaves out anisotropy, which can hold a collinear order against a small gain.", "The Curie–Weiss temperature is much rougher than an ordering temperature, and can have the wrong sign where couplings compete.", "A coupling's neighbours are the number of such pairs that an atom of its first site has, on average.", "With the same couplings, quantum spins S would have mean-field and Curie–Weiss temperatures (S + 1)/S times as large as these classical ones.", "The values leave out spin–orbit coupling.", "The remaining notes are on the crystal's structure and ground state.", "The magnetic orders were compared without spin–orbit coupling, which is strong on Ir, and can change which is lowest.", "r²SCAN can choose the wrong magnetic order, or give one to a crystal that really has none."], "caution": "Some of these results are doubtful; see the notes after them.", "structure": {"cell": {"a": 5.282, "c": 5.788}, "sites": [["Ba", "1a", 0, 0, 0], ["Ir", "1d", "1/3", "2/3", 0.5], ["Te", "1f", "2/3", "1/3", 0.5], ["O", "6l", 0.3815, 0.0069, 0.6884]], "relaxed_in": "r²SCAN", "starting_structure": "a calculated one from the Alexandria database"}, "values": {"curie_temperature_K": null, "mean_field_temperature_K": null, "curie_weiss_temperature_K": 14, "model_keeps_the_order": false, "magnon_bandwidth_meV": null, "mean_spins_with_what_they_induce_μB": {"Ir": 1.0}, "chief_couplings": [{"pair": "Ir–Ir", "distance_Å": 5.28, "neighbours": 2, "J_meV": 1.32}, {"pair": "Ir–Ir", "distance_Å": 5.28, "neighbours": 2, "J_meV": 0.91}, {"pair": "Ir–Ir", "distance_Å": 5.28, "neighbours": 2, "J_meV": -0.18}, {"pair": "Ir–Ir", "distance_Å": 7.84, "neighbours": 2, "J_meV": -0.2}, {"pair": "Ir–Ir", "distance_Å": 7.84, "neighbours": 1, "J_meV": -0.11}, {"pair": "Ir–Ir", "distance_Å": 7.84, "neighbours": 9, "J_meV": 0.0}, {"pair": "Ir–Ir", "distance_Å": 9.15, "neighbours": 6, "J_meV": -0.01}]}, "ground_state": {"method": "r²SCAN", "program": "dft", "energy_above_hull_meV_per_atom": 25, "magnetic_order": "ferromagnetic", "kind_of_order_is_decided_in_this_method": false}, "notes_on_the_results": {"notes": ["In this calculation it is an insulator. That is judged on a k-mesh, between whose points so narrow a gap may close. The moment on O (0.12 μB) counts as induced, and not as a spin.", "All of one atom's couplings add up to: Ir +3.61 meV. The model fades them out between 7 and 14 Å, and each sum is of the faded ones, though the chief couplings are given whole. Pairs that the crystal's symmetry relates have different couplings in this order, which no Heisenberg model on a rigid lattice would give. One cause may be that the order strains the cell, so that the pairs' lengths differ from those listed by up to 0.12 Å. The couplings are therefore averaged, and then add up to: Ir +3.61 meV.", "Cooled in UppASD, the model ends in another collinear order, 0.46 meV per spin below this order. That gain is 20.4% of the cooled state's energy. In that state the Ir–Ir pairs at 5.79 Å that are parallel in this order have a mean cosine of −1.00, and the Ir–Ir pairs at 7.84 Å that are parallel in this order have a mean cosine of −1.00. That is for the averaged couplings. With those that were calculated, a small turn lowers this order's energy markedly, so a canted state or another order may lie lower.", "In a classical Monte Carlo (UppASD) the cooled state orders at 12 K, against 18 K in mean field. Since that state isn't the collinear order that was calculated, neither of its temperatures is given as a value. Couplings from small turns may not hold so far from the calculated order, so they suggest only that turning some spins would lower it.", "In our tests this response put near neighbours' couplings up to about 4 meV too far in favour of the order that it started from. With couplings as weak as these, that can decide whether the order is stable, and raise its temperature and its magnons' energies and speeds.", "The remaining notes are on the crystal's structure and ground state.", "The magnetic order is undecided, since an order that lay near or below parallel spins in rougher runs has no final run on this structure.", "A distortion to a lower symmetry strains the crystal by up to 0.9% and shifts atoms by up to 0.07 Å, which is averaged out in the structure that is given.", "Without a U, the gap in r²SCAN of a compound with moments on an open d shell can be several times too narrow."]}, "run_times": {"this_property": ["r²SCAN single point (36 atoms, 32 k-points, spin-polarised, light settings): 19 s on 16 vCPUs (AMD EPYC).", "r²SCAN single point with exchange couplings (36 atoms, 60 k-points, spin-polarised): 19 min on 16 vCPUs (AMD EPYC).", "UppASD, classical Heisenberg Monte Carlo temperature scan with the model's ground state (4 spins and 156 couplings per cell, supercells of some thousands of spins): 37 s on 16 vCPUs (AMD EPYC).", "Together these used 5.4 vCPU-hours."]}}